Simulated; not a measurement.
{"formula": "Ca6GaN5", "space_group": "P6_3/mcm", "property": "surface energy and band edges", "of": {"face": "(1 0 -1 1)", "termination": "CaN, with Ca at 0.41 Å beneath it as cut"}, "method": {"name": "r²SCAN on a slab, with HSE06 for the band edges that are marked so", "program": "dft", "known_error": "In our tests on ten faces, ionisation energies were on average 0.4 eV off in HSE06 and 0.8 in r²SCAN, and up to 1.1 and 1.7 too low (MgO), and seven faces' affinities 0.3 and 0.4 eV off on average, and up to 0.9 and 1.2; the surface energy is untested."}, "notes": ["The band edges are the crystal's own, and leave out the face's states in the gap.", "The cut breaks 16.7 Ca–N (2.42 to 2.77 Å) and 2.4 Ga–N (1.86 Å) bonds per nm², for the two new faces together.", "The slab is bare and stoichiometric. A learned potential (PET-OMat) chose its cut and starting positions, from which r²SCAN relaxed it, with its middle held. A reconstruction may have been missed."], "caution": "Some of these results are doubtful; see the notes after them.", "values": {"surface_energy_J_per_m2": 1.44, "ionisation_energy_eV": 3.58, "electron_affinity_eV": 2.51, "ionisation_energy_hse06_eV": 3.97, "electron_affinity_hse06_eV": 2.34, "gap_at_face_eV": 0.1, "filled_surface_states_above_valence_top_eV": 0.69, "empty_surface_states_below_conduction_bottom_eV": 0.29, "tensile_surface_stress_averaged_over_directions_N_per_m": -0.9, "outer_atoms_move_out_from_slab_middle_A": {"N": -0.36, "Ca": 0.02}}, "structure": {"cell": {"a": 6.287, "c": 12.131}, "sites": [["Ca", "12k", 0.4099, 0, 0.1228], ["Ga", "2a", 0, 0, 0.25], ["N", "4d", "1/3", "2/3", 0], ["N", "6g", 0.7036, 0, 0.25]], "relaxed_in": "r²SCAN", "starting_structure": "a calculated one from the Materials Project", "slab": {"atoms": 120, "thickness_A": 24.8, "surface_cell": {"a": 6.29, "b": 13.66, "gamma": 76.7}}}, "ground_state": {"method": "r²SCAN", "program": "dft", "energy_above_hull_meV_per_atom": 0, "magnetic_order": "none"}, "notes_on_the_results": {"notes": ["HSE06 was run on a mesh that is coarse for a slab with no gap, so its band edges are less sure.", "Another cut of this face, which the learned potential puts about as low or lower, wasn't calculated to the end or failed a check.", "The remaining notes are on the crystal's structure and ground state.", "At its size, the gap in r²SCAN is typically 20 to 40% too narrow, by our tests, and can be under half the real one."]}, "run_times": {"this_property": ["The learned potential PET-OMat, first guess at the structure, which DFT may not use (24 atoms): 8 s on 4 vCPUs (Intel Xeon).", "The learned potential PET-OMat, screening and relaxations of candidate slabs, 4 runs: from 74 s (at most 128 atoms, 1 face) to 9.7 min (at most 128 atoms, 12 faces) on 16 vCPUs (AMD EPYC), summing to 17 min.", "r²SCAN relaxation in a fixed cell, 8 runs (cell with vacuum): from 34 s (72 atoms, 3 k-points, 6 steps) to 4.5 min (96 atoms, 24 k-points, 5 steps) on 16 vCPUs (AMD EPYC), summing to 16 min.", "r²SCAN single point, 17 runs: from 21 s (72 atoms, 2 k-points, cell with vacuum) to 14 min (120 atoms, 36 k-points, cell with vacuum) on 16 vCPUs (AMD EPYC), summing to 62 min.", "r²SCAN single point, 3 runs: from 33 s (24 atoms, 40 k-points) to 46 s (48 atoms, 16 k-points) on 4 vCPUs (AMD EPYC), summing to 2.0 min.", "r²SCAN single point with band energies, 3 runs (cell with vacuum): from 3.5 min (120 atoms, 8 k-points, bands at 14 k-points) to 8.9 min (96 atoms, 45 k-points, bands at 14 k-points) on 16 vCPUs (AMD EPYC), summing to 19 min.", "r²SCAN single point with band energies, 2 runs (24 atoms, bands at 1 k-point): 16 s (32 k-points) and 20 s (75 k-points) on 4 vCPUs (AMD EPYC).", "HSE06 single point with band energies (24 atoms, 75 k-points, bands at 1 k-point): 64 s on 16 vCPUs (AMD EPYC).", "HSE06 single point, 2 runs (cell with vacuum): 48 min (48 atoms, 8 k-points) and 59 min (72 atoms, 2 k-points) on 16 vCPUs (AMD EPYC).", "HSE06 single point (72 atoms, 8 k-points, cell with vacuum): 2.2 h on 32 vCPUs (AMD EPYC).", "Together these used 129 vCPU-hours.", "These runs were for 5 cuts of its faces together."]}}